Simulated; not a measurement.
{"formula": "Ca2LaNi3Pt6", "space_group": "R-3m", "property": "orbital make-up of the electronic states", "method": {"name": "r²SCAN, with Löwdin's projections of the states", "program": "our DFT code", "known_error": "In our tests on 61 crystals, our DFT code and VASP agreed within 0.05 eV on a centre and 1 point on a share nine times in ten, but another choice of orbitals often changes a share by 10 to 60% of itself, and typically moves a centre by 0.1 eV, or by 0.3 for an early metal's d and 0.7 for a metal's p."}, "notes": ["Our DFT code projects the states on free atoms' orbitals, made orthogonal by Löwdin's method, and our own script averages over energy, so counts and shares are approximate.", "A shell's centre is the mean energy of the middle 80% of its filled states, over all its element's atoms, and its marks are the means around their 10% and 90% points. Its count includes its share of the bonds, so a formally empty shell has one too.", "Energies are from the Fermi level, and states are counted down to −12 eV, or −17 for La 5d. A shell may have gaps between its marks, so its centre is a mean and needn't be a level. Weight in a distant band can pull a mark far out, and the centre too.", "Densities of states are of both spins, and are converged to about 5%, except beside narrow peaks and in dips. Those at the Fermi level are averaged over about 0.1 eV, so beside a steep edge they take in its tail.", "The rest of the states lies in shells that aren't named, such as most elements' outer s, or in no orbital, as between the atoms. Most metals' empty p shells aren't projected on, so their neighbours' counts and shares take in part of that weight.", "The empty d shell of Ca is projected on for the shares, and not for the counts.", "The d shells of Ca and La are wide enough to take in part of the neighbours' states, so their weight in the filled states and at the Fermi level can be too high.", "The f shell of La is empty in the free atom, so its count is mixed in from other states, and its weight in the filled states and at the Fermi level depends much on the projection.", "These states are calculated without spin–orbit coupling, which would split Pt 5d.", "The remaining notes are on the crystal's structure and ground state.", "r²SCAN can give a metal moments that are too large, or that the real one lacks, and can choose the wrong order."], "structure": {"cell": {"a": 5.383, "c": 24.789}, "sites": [["Ca", "6c", 0, 0, 0.1429], ["La", "3a", 0, 0, 0], ["Ni", "3b", 0, 0, 0.5], ["Ni", "6c", 0, 0, 0.3328], ["Pt", "18h", 0.1667, 0.8333, 0.251]], "relaxed_in": "r²SCAN", "starting_structure": "a calculated one from the Open Quantum Materials Database"}, "values": {"filled_shells": {"La 5d": {"electrons_per_atom": 2.2, "centre_eV": -3.3, "lower_mark_eV": -5.8, "upper_mark_eV": -0.8}, "La 4f": {"electrons_per_atom": 0.2, "centre_eV": -2.17, "lower_mark_eV": -4.7, "upper_mark_eV": -0.4}, "Ni 3d": {"electrons_per_atom": 8.9, "centre_eV": -1.54, "lower_mark_eV": -3.8, "upper_mark_eV": -0.6}, "Pt 5d": {"electrons_per_atom": 9.1, "centre_eV": -3.53, "lower_mark_eV": -5.5, "upper_mark_eV": -1.3}}, "states_at_the_fermi_level_per_eV_per_atom": 0.57, "mean_states_per_eV_per_atom_in_ranges_from_the_fermi_level": {"−1.5 to 0 eV": 1.32, "−0.3 to 0 eV": 0.7, "0 to 0.3 eV": 0.58, "0 to 1.5 eV": 0.5}, "shares_at_the_fermi_level_percent": {"Pt 5d": 38, "Ni 3d": 32, "La 5d": 6, "Ca 3d": 4, "La 4f": 1, "the rest": 19}, "states_at_the_fermi_level_per_eV_per_atom_of_its_element": {"Ca 3d": 0.15, "La 5d": 0.38, "La 4f": 0.06, "Ni 3d": 0.74, "Pt 5d": 0.43}}, "ground_state": {"method": "r²SCAN", "program": "our DFT code", "energy_above_hull_meV_per_atom": 30, "magnetic_order": "ferromagnetic"}, "notes_on_the_results": {"notes": ["Within 1.5 eV of the Fermi level the density of states, per eV and atom and averaged over about 0.1 eV, is highest (1.91) at −1.05 eV. It stays above half of that from −2.83 to −0.48 eV, which reaches beyond those 1.5 eV. Within 1.5 eV of the Fermi level it is lowest (0.30) at +0.75 eV."]}, "run_times": {"this_property": ["Our DFT code, r²SCAN single point with density of states, 2 runs (12 atoms, 8×8×8 k-mesh, 14×14×14 k-mesh for the density of states, spin-polarised): 95 s to 1.9 min each on 16 vCPUs (AMD EPYC).", "Of these, the runs added for the analysis of the shells (methods run: r²SCAN) used 25 vCPU-minutes.", "Of these, the runs added for the analysis of the Fermi level (methods run: r²SCAN) used 30 vCPU-minutes.", "A calculation may also rest on runs that weren't added for it."]}}